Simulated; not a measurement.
{"series": "Capture at the levels of Ti_In–v_In in bixbyite In₂O₃", "what_changes": "the charge", "about": "These values are gathered from the members' own records, and the series may have further members that aren't given here. A pair of members is compared in the methods that have both. The methods disagree on it if two put it in opposite orders, each by more than any stated margin, and it's otherwise too close to tell if one is within that margin. Signs are counted likewise. A percentage is null where the mean size is within the margin. Agreement between methods doesn't show that they're right.", "quantities": [{"quantity": "the level above the valence band, in eV", "methods_and_checks": ["DFT, in supercells of 120 to 224 sites, with the screened hybrid HSE06, r²SCAN with 1/ε∞ of exact exchange (DD-r²SCAN), the middle-range hybrid HISS and plain r²SCAN. Each has its own band edges and its own curves, along the line between the two charges' minima. A small v is a vacancy. HSE06's levels passed their lab check, missing 55 measured ones, mostly in Si, Ge and GaN, by 0.13 eV on average (10% of the gap), while HISS's and r²SCAN's failed it. HSE06's differences within a host missed by 0.14 eV, nearly their own mean size, its only three in oxides were about 0.4 eV too shallow, and no gate oxide or silicon nitride was checked."], "members": [{"member": "(+2/+1)", "note": "It lies on site 1 of In's 2 kinds (6 O at a mean 2.18 Å in the crystal) and site 2 of In's 2 kinds (6 O at a mean 2.19 Å in the crystal). Its own record has further notes. It's outside the gap in r²SCAN."}, {"member": "(+1/0)", "note": "It lies on site 1 of In's 2 kinds (6 O at a mean 2.18 Å in the crystal) and site 2 of In's 2 kinds (6 O at a mean 2.19 Å in the crystal). 0 is never the stable charge. Its own record has further notes.", "HSE06": 1.86, "DD-r²SCAN": 2.32, "HISS": 2.35, "r²SCAN": 1.02}, {"member": "(-1/-2)", "note": "It lies on site 1 of In's 2 kinds (6 O at a mean 2.18 Å in the crystal) and site 2 of In's 2 kinds (6 O at a mean 2.19 Å in the crystal). -1 is never the stable charge. Its own record has further notes.", "HSE06": 1.46, "DD-r²SCAN": 2.04, "HISS": 1.99, "r²SCAN": 0.82}]}, {"quantity": "the mean of the two charges' relaxation energies, in eV", "methods_and_checks": ["DFT, in supercells of 120 to 224 sites, with the screened hybrid HSE06, r²SCAN with 1/ε∞ of exact exchange (DD-r²SCAN), the middle-range hybrid HISS and plain r²SCAN. Each has its own band edges and its own curves, along the line between the two charges' minima. A small v is a vacancy. These missed their lab check: 20 in HSE06, mostly in GaN, were too large by 0.17 eV on average (53% of their mean), as an offset and not a factor, though changes within a host were good to 28%."], "members": [{"member": "(+2/+1)", "note": "It lies on site 1 of In's 2 kinds (6 O at a mean 2.18 Å in the crystal) and site 2 of In's 2 kinds (6 O at a mean 2.19 Å in the crystal). Its own record has further notes. HSE06's and r²SCAN's rest on an extended curve.", "HSE06": 0.99, "HISS": 1.23, "r²SCAN": 0.55}, {"member": "(+1/0)", "note": "It lies on site 1 of In's 2 kinds (6 O at a mean 2.18 Å in the crystal) and site 2 of In's 2 kinds (6 O at a mean 2.19 Å in the crystal). 0 is never the stable charge. Its own record has further notes.", "HSE06": 1.44, "DD-r²SCAN": 1.52, "HISS": 1.6}, {"member": "(-1/-2)", "note": "It lies on site 1 of In's 2 kinds (6 O at a mean 2.18 Å in the crystal) and site 2 of In's 2 kinds (6 O at a mean 2.19 Å in the crystal). -1 is never the stable charge. Its own record has further notes.", "HSE06": 1.03, "DD-r²SCAN": 1.17, "HISS": 1.28, "r²SCAN": 0.61}]}, {"quantity": "the classical barrier to capturing an electron, in eV, where the level is in the gap and the curves give one under 2.5", "methods_and_checks": ["DFT, in supercells of 120 to 224 sites, with the screened hybrid HSE06, r²SCAN with 1/ε∞ of exact exchange (DD-r²SCAN), the middle-range hybrid HISS and plain r²SCAN. Each has its own band edges and its own curves, along the line between the two charges' minima. A small v is a vacancy. These missed their lab check: half of 16 in HSE06 were 0.12 to 2.3 eV where the measured activation energy is under 0.09, so a high one doesn't show that the real capture is slow."], "members": [{"member": "(+2/+1)", "note": "It lies on site 1 of In's 2 kinds (6 O at a mean 2.18 Å in the crystal) and site 2 of In's 2 kinds (6 O at a mean 2.19 Å in the crystal). Its own record has further notes. HSE06's rests on an extended curve."}, {"member": "(+1/0)", "note": "It lies on site 1 of In's 2 kinds (6 O at a mean 2.18 Å in the crystal) and site 2 of In's 2 kinds (6 O at a mean 2.19 Å in the crystal). 0 is never the stable charge. Its own record has further notes.", "HSE06": 0.09, "DD-r²SCAN": 0.02, "r²SCAN": 0.08}, {"member": "(-1/-2)", "note": "It lies on site 1 of In's 2 kinds (6 O at a mean 2.18 Å in the crystal) and site 2 of In's 2 kinds (6 O at a mean 2.19 Å in the crystal). -1 is never the stable charge. Its own record has further notes.", "HSE06": 0.0, "DD-r²SCAN": 0.01, "HISS": 0.01, "r²SCAN": 0.0}]}, {"quantity": "the classical barrier to capturing a hole, in eV, where the level is in the gap and the curves give one under 2.5", "methods_and_checks": ["DFT, in supercells of 120 to 224 sites, with the screened hybrid HSE06, r²SCAN with 1/ε∞ of exact exchange (DD-r²SCAN), the middle-range hybrid HISS and plain r²SCAN. Each has its own band edges and its own curves, along the line between the two charges' minima. A small v is a vacancy. These missed their lab check: half of 16 in HSE06 were 0.12 to 2.3 eV where the measured activation energy is under 0.09, so a high one doesn't show that the real capture is slow."], "members": [{"member": "(+2/+1)", "note": "It lies on site 1 of In's 2 kinds (6 O at a mean 2.18 Å in the crystal) and site 2 of In's 2 kinds (6 O at a mean 2.19 Å in the crystal). Its own record has further notes. HSE06's and DD-r²SCAN's rest on an extended curve.", "HSE06": 0.04, "DD-r²SCAN": 0.0, "HISS": 0.0}, {"member": "(+1/0)", "note": "It lies on site 1 of In's 2 kinds (6 O at a mean 2.18 Å in the crystal) and site 2 of In's 2 kinds (6 O at a mean 2.19 Å in the crystal). 0 is never the stable charge. Its own record has further notes. HSE06's and DD-r²SCAN's rest on an extended curve.", "HSE06": 0.04, "r²SCAN": 0.0}, {"member": "(-1/-2)", "note": "It lies on site 1 of In's 2 kinds (6 O at a mean 2.18 Å in the crystal) and site 2 of In's 2 kinds (6 O at a mean 2.19 Å in the crystal). -1 is never the stable charge. Its own record has further notes. HSE06's, DD-r²SCAN's, HISS's and r²SCAN's rest on an extended curve.", "HSE06": 0.07}]}]}